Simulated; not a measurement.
{"formula": "CsPbAsO4", "space_group": "P2_1/m", "property": "point defect", "of": {"defect": "Pb on Cs's site"}, "method": {"name": "r²SCAN supercell at one k-point, searched from several starting structures in PBEsol, corrected for its size, and set against HSE06's band edges", "program": "VASP 6.6.1, with our DFT code for the band edges and the permittivity, and pydefect 0.10.1 for the correction"}, "notes": ["Charges from +3 to −3 were calculated, in a supercell of 56 atoms whose images lie 10.3 Å apart. There, at one mean-value k-point, away from Γ, VASP relaxed 27 defect structures with PBEsol, and then, with r²SCAN, the best at each charge that the defect held. A relaxation stops, often at its first step in the second functional, once it is predicted to gain under 4 meV more in the first or 8 meV in the second, and that gain is counted. One that runs out of steps may have up to 50 meV left. The size correction (after Kumagai and Oba) uses a static permittivity of 6.4 to 10.9 by axis.", "The band edges are HSE06's, by our DFT code, 4.7 eV apart. Aligned by the mean electrostatic potential, HSE06's valence-band top lies 0.54 eV below r²SCAN's, and its conduction-band bottom 0.23 eV above r²SCAN's, whose gap is 3.97 eV with the supercell's settings. These values leave out spin–orbit coupling, which narrows the ground state's gap by 0.23 eV. Unless it is said below, a deep level stays put while those edges move, so its depth changes by that edge's shift.", "Only the nearest neighbours are listed, so longer bonds may be left out.", "The remaining notes are on the crystal's structure and ground state.", "The gap in r²SCAN is typically 20 to 30% too narrow, by our tests.", "With spin–orbit coupling a gap in r²SCAN is usually too narrow, so it needn't be nearer the real one than the gap without."], "caution": "Some of these results are doubtful; see the notes after them.", "structure": {"cell": {"a": 6.554, "b": 6.004, "c": 8.106, "beta": 111.72}, "sites": [["Cs", "2e", 0.1963, 0.25, 0.4604], ["Pb", "2e", 0.2837, 0.25, 0.9967], ["As", "2e", 0.7668, 0.25, 0.8188], ["O", "2e", 0.9143, 0.25, 0.6882], ["O", "2e", 0.9483, 0.25, 0.0346], ["O", "4f", 0.3977, 0.5214, 0.2165]], "relaxed_in": "r²SCAN", "starting_structure": "a calculated one from the Alexandria database"}, "values": {"stable_charges": null, "transition_levels": null, "formation_energy_with_fermi_level_at_valence_band_top_eV": null, "formation_energy_with_fermi_level_in_mid_gap_eV": null}, "ground_state": {"method": "r²SCAN", "program": "our DFT code", "energy_above_hull_meV_per_atom": 18, "magnetic_order": "none"}, "notes_on_the_results": {"notes": ["The defect's levels aren't settled, since at a charge of +3 and −3 the whole cell rearranged. Started from the same rearrangement, the perfect supercell gains nothing that matters in PBEsol, so the rearrangement is the defect's own, and reaches too far for this cell.", "The study goes on without counting those runs of the defect, so none of the numbers below is settled. That leaves no calculated state at a charge of −3, though one there may be stable. It may lie far lower, so any formation energy below may be far too high, and any charge beyond those that were calculated is a guess. As the Fermi level rises through the gap, the defect's charge goes from +3 to +2, then +1, then −1, then −2. (+3/+2) lies 0.58 eV above the valence-band top and 4.15 eV below the conduction-band bottom: its electron traps itself on and around one Pb (one with 6 O neighbours). That comes from the closed shell's own orbital, counted from the band edge, which avoids the self-interaction that spreads such a carrier. This level moves with that edge, so HSE06's shift is no part of its depth. In our tests an electron that spreads this far over its neighbours came out up to 1 eV deeper than in HSE06, where that charge often wasn't stable. (+2/+1) lies 0.66 eV above the valence-band top and 4.07 eV below the conduction-band bottom. (+1/−1) lies 3.70 eV above the valence-band top and 1.03 eV below the conduction-band bottom. It takes more than one electron at once, but there the charge 0 lies 0.00 eV higher, so near that a negative U isn't shown. (−1/−2) lies 4.54 eV above the valence-band top and 0.19 eV below the conduction-band bottom.", "At a charge of +3, it has 6 O at 2.46 to 2.77 Å, where Cs had 8 O at 3.06 to 3.27 Å (of which 3 O are now 3.92 to 4.03 Å away), and lies 1.0 Å off the site, and one O atom has moved 1.7 Å towards the defect's site. At a charge of +1, it has 5 O at 2.37 to 2.90 Å, where Cs had 8 O at 3.06 to 3.27 Å (of which 3 O are now 3.61 to 3.87 Å away), and lies 0.8 Å off the site. At a charge of −1, it has 6 O at 2.50 to 3.39 Å and 1 As at 2.86 Å, where Cs had 8 O at 3.06 to 3.27 Å (of which 2 O are now 3.68 to 3.72 Å away), and lies 0.7 Å off the site. At a charge of −2, with one unpaired electron and 46% of the atoms' spin on one Pb, it has 5 O at 2.37 to 3.07 Å, where Cs had 8 O at 3.06 to 3.27 Å (of which 3 O are now 3.49 to 3.85 Å away), and lies 0.7 Å off the site. At a charge of +2 the defect has the trapped electron. 28% of its orbital is on one Pb, with 48% in all on five O nearby. The Pb's 6 bonds to O, of 2.16 to 2.32 Å, lengthen by between 0.11 and 0.22 Å.", "Formation energy, not settled: 0.75 eV with the Fermi level in mid-gap (−2.85 eV at the valence-band top and 0.86 eV at the conduction-band bottom), under the conditions of growth that favour the defect most, with chemical potentials, counted from the elements at 0 K, of −0.53 eV for Pb and −2.21 eV for Cs, in equilibrium with solid Pb₃(AsO₄)₂ from the Materials Project, solid Pb₈O₅(AsO₄)₂ from the Materials Project and solid Pb₂As₂O₅ from the Materials Project. Under the conditions that favour it least, it costs 0.77 eV more. Where the energy is below zero, the defect would form until it had moved the Fermi level.", "At a charge of −1 the defect can capture a hole from the valence-band top, which frees 3.69 eV. Its luminescence isn't settled, since its levels aren't, so these numbers are only for information. The atoms then move, by 14.4 amu^½ Å in mass-weighted distance, and give 1.67 eV to phonons, so the emission peaks at 2.02 eV. Of that relaxation, 0.38 eV is the correction for the cell's size, mostly for the ions' polarisation beyond it. The motion and its forces are only those within the cell. By the forces that set off that motion, the phonons' mean energy is 40 meV, and so the Huang–Rhys factor is 41. That makes the band 0.61 eV wide at half its height in the cold, and 0.76 eV at 300 K. The two states' parabolas cross 0.61 eV up, which is the classical barrier to capture without light. Any error in HSE06's gap passes into these energies. This capture is at the level (0/−1), 3.69 eV above the valence-band top and 1.04 eV below the conduction-band bottom. That isn't among the levels above, since the state at a charge of 0 misses being stable by 0.00 eV where it comes nearest. In that state, with one unpaired electron and 70% of the atoms' spin on one Pb, it has 5 O at 2.40 to 3.28 Å, where Cs had 8 O at 3.06 to 3.27 Å (of which 3 O are now 3.52 to 4.17 Å away), and lies 0.9 Å off the site.", "At a charge of +3, +1, −1 and −3 at least one starting structure didn't settle, or rearranged the whole cell, and is left out. That near the conduction-band bottom, and at so high a charge, (−1/−2) may not lie in the gap at all, given the error of the correction for the cell's size.", "These further numbers aren't settled. States at a charge of +3 and −3 aren't counted, since the whole cell rearranged. If they are counted, then by r²SCAN's own states, at +3, +2, +1, 0, −1, −2 and −3, without the trapped one, (+3/+1) lies 0.88 eV above the valence-band top, and (+1/−3) lies 1.05 eV below the conduction-band bottom.", "The remaining notes are on the crystal's structure and ground state.", "The crystal lies 18 meV per atom above another structure of this formula, one built by analogy with a form of CsPbPO₄, in space group Pnma."], "on_the_method": {"known_error": "This sort of defect wasn't checked systematically, but donors' levels deeper than 0.1 eV were 0.4 eV from measured ones on average, and anion vacancies' 0.6 eV; formation energies were 0.5 eV off for Schottky and Frenkel pairs, nearly all in halides, and a like calculation of neutral oxygen vacancies was 0.8 eV off."}}, "run_times": {"this_property": ["Our DFT code, r²SCAN single point (14 atoms, 36 k-points): 9 s on 4 vCPUs (Intel Xeon).", "Our DFT code, HSE06 single point with band energies (14 atoms, 3×3×3 k-mesh, bands at 4 k-points): 77 s on 16 vCPUs (Intel Xeon).", "Our DFT code, r²SCAN single point with band energies (14 atoms, 80 k-points, bands at 4 k-points): 16 s on 4 vCPUs (Intel Xeon).", "Our DFT code, r²SCAN DFPT Γ-point phonons, permittivity and Born charges with their ground state (14 atoms, 36 k-points, further k-points of its own for the field's response): 56 s on 16 vCPUs (Intel Xeon).", "pydefect, finite-size charge corrections, 38 runs: 2 to 3 s each on 4 vCPUs, summing to 79 s.", "Its runs, timed or not, include those on the perfect crystal, and any on an element, but not those behind its hull of competing phases."]}}